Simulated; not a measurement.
{"formula": "BaAl2Se4", "space_group": "Cccm", "property": "Seebeck coefficient against doping and temperature", "of": {"carriers": "electrons"}, "method": {"name": "Boltzmann equation at a constant relaxation time, on HSE06's bands with spin–orbit coupling, as our own script fitted them to its levels and r²SCAN's", "program": "The DFT code and BoltzTraP2 26.3.1", "known_error": "In our only tests with gaps over 1 eV in r²SCAN, on three oxides and TiCoSb, whose gaps reach 2.2 eV, it fell short of all 14 measured coefficients, typically by a third. Our checks add no k-points between the lines that a note describes, so a value can occasionally be off by several times what they show, above all where many bands cross near an edge, as in a supercell."}, "notes": ["Each mass is that of one parabolic band with as many electrons and the same conductivity or Seebeck coefficient.", "The values without an axis are for grains of all orientations side by side.", "While one sign of carrier conducts, the coefficient depends on how the relaxation time changes with energy, and not on its length. The second set of values has scattering in proportion to the density of states, which in doped crystals missed measurements by more, nearly always falling short, and sometimes had the wrong sign.", "Doping only moves the Fermi level in the static crystal's bands, which is crude at 10²¹ per cm³. Phonon drag and polarons are left out, and whether the crystal can be so doped or so heated isn't calculated.", "The remaining notes are on the crystal's structure and ground state.", "The gap in r²SCAN+rVV10 is typically 20 to 30% too narrow, by our tests."], "structure": {"cell": {"a": 6.192, "b": 11.353, "c": 11.385}, "sites": [["Ba", "4a", 0, 0, 0.25], ["Al", "8l", 0.0007, 0.2568, 0], ["Se", "8k", 0.25, 0.25, 0.1612], ["Se", "8l", 0.2404, 0.911, 0]], "relaxed_in": "r²SCAN+rVV10", "starting_structure": "a calculated one from the Materials Project"}, "values": {"net_doping_per_cm3": [1e+18, 1e+19, 1e+20, 1e+21], "seebeck_coefficient_microvolt_per_K": {"300 K": [-412, -221, -76, -44], "600 K": [-521, -327, -165, -76], "900 K": [-608, -412, -234, -102]}, "seebeck_coefficient_with_scattering_by_density_of_states_microvolt_per_K": {"300 K": [-364, -177, -30, 4], "600 K": [-447, -252, -73, 6], "900 K": [-505, -308, -122, -3]}, "seebeck_coefficient_by_axis_microvolt_per_K": {"a": {"300 K": [-413, -222, -77, -43], "600 K": [-522, -328, -166, -75], "900 K": [-608, -412, -234, -102]}, "b": {"300 K": [-412, -221, -81, -48], "600 K": [-531, -338, -181, -79], "900 K": [-623, -427, -249, -104]}, "c": {"300 K": [-411, -219, -73, null], "600 K": [-513, -318, -154, null], "900 K": [-596, -400, -222, -101]}}, "conductivity_over_relaxation_time_1e18_per_ohm_m_s": {"300 K": [0.054, 0.54, 5.0, 39], "600 K": [0.05, 0.5, 4.6, 34], "900 K": [0.043, 0.43, 4.0, 28]}, "conductivity_over_relaxation_time_by_axis_1e18_per_ohm_m_s": {"a": {"300 K": [0.067, 0.67, 6.3, 49], "600 K": [0.063, 0.63, 5.9, 42], "900 K": [0.054, 0.54, 5.1, 36]}, "b": {"300 K": [0.036, 0.36, 3.4, 34], "600 K": [0.035, 0.35, 3.4, 29], "900 K": [0.032, 0.32, 3.1, 24]}, "c": {"300 K": [0.059, 0.58, 5.3, 33], "600 K": [0.053, 0.53, 4.7, 29], "900 K": [0.043, 0.43, 3.9, 25]}}, "fermi_level_above_the_conduction_band_bottom_eV": {"300 K": [-0.06, 0.01, 0.14, 0.37], "600 K": [-0.18, -0.05, 0.11, 0.35], "900 K": [-0.33, -0.15, 0.05, 0.32]}, "conductivity_mass_in_electron_masses": {"300 K": [0.52, 0.53, 0.56, 0.72], "600 K": [0.56, 0.56, 0.61, 0.84], "900 K": [0.65, 0.66, 0.7, 0.99]}, "seebeck_mass_in_electron_masses": {"300 K": [0.53, 0.53, 0.57, 1.5], "600 K": [0.62, 0.63, 0.76, 1.3], "900 K": [0.81, 0.82, 0.92, 1.2]}, "highest_power_factor_over_relaxation_time_1e10_W_per_m_K2_s": {"300 K": 9.0, "600 K": 23, "900 K": 33}, "doping_at_that_power_factor_per_cm3": {"300 K": 6e+20, "600 K": 6e+20, "900 K": 6e+20}, "seebeck_coefficient_at_that_power_factor_microvolt_per_K": {"300 K": -60, "600 K": -101, "900 K": -135}, "with_a_coefficient_of_at_least_100_microvolt_per_K": {"highest_power_factor_over_relaxation_time_1e10_W_per_m_K2_s": {"300 K": 3.1}, "doping_at_that_power_factor_per_cm3": {"300 K": 3e+19}, "seebeck_coefficient_at_that_power_factor_microvolt_per_K": {"300 K": -132}}, "gap_of_these_bands_eV": 3.88}, "ground_state": {"method": "r²SCAN+rVV10", "program": "dft", "energy_above_hull_meV_per_atom": 0, "magnetic_order": "none"}, "notes_on_the_results": {"notes": ["The bands are r²SCAN's, corrected by a fit to HSE06's own levels at 36 k-points. Near the edges the fit misses a point that is left out of it by about 4 meV, on average.", "The bands have a gap of 3.88 eV, against a gap of 3.43 eV in r²SCAN with spin–orbit coupling.", "Within 0.3 eV of their bottom, the conduction bands have minima at the zone-boundary point k = (0, 1, 0) (one valley), at Γ (one valley, 0.20 eV higher), at Γ (one valley, 0.25 eV higher) and at a point near k = (0.54, 0.01, 0) (2 valleys, 0.26 eV higher). Here k is in the reciprocal axes of the conventional cell. Valleys with a barrier of under 15 meV between them count as one. Where two bands cross, the interpolation can make the crossing look like a valley.", "The sums count the calculated bands' states within 1.2 eV of the band edges, with BoltzTraP2's limit on the Fermi function's argument (fd._FD_XMAX) set to 60. For the second set, our script finds the mean squared velocity at each energy in bins of 0.005 meV, on up to eight randomly shifted k-meshes.", "BoltzTraP2 interpolated the bands from 295 k-points that symmetry leaves distinct, and misses further points near the edges by about 1 meV. The crystal's lattice planes lie up to 11.4 Å apart, so each k-point near a band edge was put on a line of 12 across the zone, at right angles to those planes. As a check, the sums were repeated with lines of half as many, and with a Fourier series that is smoother from one line to the next, each time with other random shifts. That changes the given tables of Seebeck coefficients and conductivities by 5% or less, with a coefficient's size taken as at least 86 μV/K and at most 500. Any that it changes by over 5%, or doesn't give, is null, as is an axis's coefficient wherever its conductivity is. So is any mass or power factor that rests on one, or itself changes by over 10%, or whose best doping isn't settled.", "The highest power factor is sought among the dopings of 10¹⁷ to 10²¹ per cm³ that give the coefficient the carriers' own sign, and leave the Fermi level within 0.5 eV of the gap. At 300 K its coefficient is under 100 μV/K in size, so the carriers' own conduction of heat would leave a poor thermoelectric."]}, "run_times": {"this_property": ["r²SCAN single point, 2 runs (14 atoms): 11 s (24 k-points) and 21 s (108 k-points) on 4 vCPUs (AMD EPYC).", "r²SCAN single point with band energies (14 atoms, 24 k-points, bands at 50 k-points): 12 s on 16 vCPUs (AMD EPYC).", "r²SCAN single point with band energies (14 atoms, 24 k-points, bands at 14 k-points): 17 s on 4 vCPUs (AMD EPYC).", "r²SCAN+SOC single point with band energies, 6 runs (14 atoms, 24 k-points): from 8 s (bands at 5 k-points) to 58 s (bands at 67 k-points) on 16 vCPUs, summing to 2.5 min.", "Gaussian-process model of a hybrid's correction to the bands, 3 runs: 1 s each on 4 vCPUs (AMD EPYC), summing to 3 s.", "HSE06+SOC single point with band energies, 3 runs (14 atoms, 12 k-points, light settings): from 57 s (bands at 9 k-points) to 2.8 min (bands at 12 k-points) on 32 vCPUs, summing to 5.9 min.", "r²SCAN+SOC single point with band energies, 3 runs (14 atoms, 24 k-points, bands at 61 k-points): 1.7 to 2.0 min each on 16 vCPUs (Intel Xeon), summing to 5.5 min.", "BoltzTraP2, band interpolation and Boltzmann transport, 3 runs (14 atoms, 16 bands): from 17 s (295 irreducible k-points) to 22 s (199 irreducible k-points) on 4 vCPUs (AMD EPYC), summing to 60 s.", "BoltzTraP2, band interpolation and search for valleys (14 atoms, 16 bands, 118 irreducible k-points): 3 s on 4 vCPUs (AMD EPYC).", "Together these used 5.4 vCPU-hours."]}}